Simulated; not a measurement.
{"formula": "YMgCrS4", "space_group": "Imma", "property": "magnetocrystalline anisotropy and orbital moments", "method": {"name": "r²SCAN with spin–orbit coupling, in the projected form, by second variation, without the spins' canting", "program": "dft", "known_error": "On insulators with first-row d³ or high-spin d⁵ ions in our tests, it missed the measured anisotropy by up to 0.35 meV per magnetic atom. On eight of those in the DFT code, second variation missed by up to 0.13 meV, which was half of that crystal's measured value, and gave the wrong sign for one with a tiny anisotropy. r²SCAN has no unique form for spins that can tilt. On 60 random magnets with small cells, in the DFT code but with older PAW data and coarser k-meshes, the spin–orbit part in its multicollinear form, which we trust less, differed from the projected form's by a median of 21%, and had the other sign for 6."}, "notes": ["The anisotropy is for 0 K, and includes the dipolar energy. We haven't tested the orbital moments against measurements.", "An element's sites are numbered as they come in the structure.", "The remaining notes are on the crystal's structure and ground state.", "r²SCAN can choose the wrong magnetic order, or give one to a crystal that really has none."], "caution": "Some of these results are doubtful; see the notes after them.", "values": {"anisotropy_constant_MJ_per_m3": 0.015, "anisotropy_energy_meV_per_magnetic_atom": 0.015, "easy_axis": "a", "direction_is_clear_of_the_known_error": false, "orbital_moments_μB": {"spins along a": {"Cr": -0.017}, "spins along b": {"Cr": -0.017}}}, "structure": {"cell": {"a": 7.458, "b": 7.632, "c": 10.681}, "sites": [["Y", "4a", 0, 0, 0], ["Mg", "4e", 0, 0.25, 0.623], ["Cr", "4c", 0.25, 0.25, 0.25], ["S", "8h", 0, 0.0321, 0.2538], ["S", "8i", 0.2499, 0.25, 0.0209]], "relaxed_in": "r²SCAN", "starting_structure": "a calculated one from the Materials Project"}, "ground_state": {"method": "r²SCAN", "program": "dft", "energy_above_hull_meV_per_atom": 74, "magnetic_order": "antiferromagnetic"}, "notes_on_the_results": {"notes": ["In the calculated order, spins are parallel out to 3.73 Å, and opposed in all of the Cr–Cr pairs at 6.56 Å and in none at 7.46 Å. The real crystal's pattern can be another.", "Spin–orbit coupling is added to the collinear state by second variation. In r²SCAN the spin moments within atomic spheres are Cr ±2.80, S1 ±0.05 μB. Without spin–orbit coupling, and on a rough k-mesh, the gap is about 1.8 eV.", "The easiest direction comes out as a. Spins along b cost 0.0146 meV per magnetic atom more, and along c, the hardest, 0.0150. The barrier between the first two is K = 0.0154 MJ/m³, to within about 0.0005 from the k-points and their smearing. K is less than semilocal functionals usually miss by in an insulator, so which direction is easier isn't settled.", "In meV per magnetic atom, the energy along b less that along a is made of −0.0142 from spin–orbit coupling in second variation and +0.0288 from the dipolar fields between the atoms (without a sample's shape). Half the change in each element's spin–orbit energy is Y +0.0012, Mg +0.0002, Cr −0.0126, S −0.0029. That splits what two elements cause together equally between them, and would add up to the first part if second order were exact.", "Orbital moments are means over a site's atoms, projected on orthogonalised (Löwdin) atomic orbitals, in second variation, and positive where parallel to the atom's spin.", "The dipolar part is summed over the spin density of the run without spin–orbit coupling. It leaves out each atom's field on itself, taking an atom to be all the points that lie nearest to it. With touching spheres as the atoms, it would be +0.0275 meV per magnetic atom, in place of +0.0288.", "In its projected form, r²SCAN sees the spin density only along the direction that is being tested, so a tilt of the spins away from that direction has no exchange field. Symmetry lets the spins cant when they lie along some of these directions. The projected form leaves out the energy of that canting, which can exceed the whole anisotropy, and reverse its sign. Second variation in the multicollinear form, which includes canting but can also give an ion a false anisotropy, above all one of spin ½, would make the whole energy along b less that along a +0.0112 meV per magnetic atom, in place of +0.0146.", "The finest k-mesh has 216 points, with a smearing of 0.05 eV. The directions are compared by their free energies at that smearing. The PAW data and the cutoff, of 528 eV, are the defaults of the DFT code.", "The remaining notes are on the crystal's structure and ground state.", "Without a U, the gap in r²SCAN of a compound with moments on an open d shell can be several times too narrow."]}, "run_times": {"this_property": ["r²SCAN single point (28 atoms, 3×3×3 k-mesh, spin-polarised): 14 s on 8 vCPUs (Intel Xeon).", "NumPy and SciPy, dipolar sum over the spin density: 21 s on 8 vCPUs (Intel Xeon).", "r²SCAN single point with force-theorem magnetic anisotropy, continued from the converged state, 2 runs (28 atoms, 3×3×3 k-mesh, 6×6×6 k-mesh for the non-self-consistent bands, spin-polarised): 2.4 to 2.9 min each on 8 vCPUs (Intel Xeon).", "Together these used 46 vCPU-minutes."]}}